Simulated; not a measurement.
{"formula": "CaZr(SO4)3", "space_group": "R3c", "property": "point defect", "of": {"defect": "Li on Ca's site"}, "method": {"name": "r²SCAN supercell at one k-point, searched from several starting structures in PBEsol, corrected for its size, and set against HSE06's band edges", "program": "VASP 6.6.1, with our DFT code for the band edges and the permittivity, and pydefect 0.10.1 for the correction", "known_error": "Twenty-four acceptors' levels were 0.26 eV from measured ones on average, and mostly too deep; formation energies were 0.5 eV off for Schottky and Frenkel pairs, nearly all in halides, and a like calculation of neutral oxygen vacancies was 0.8 eV off."}, "notes": ["Charges from +1 to −1 were calculated, in a supercell of 102 atoms whose images lie 9.4 Å apart. There, at one mean-value k-point, away from Γ, VASP relaxed nine defect structures with PBEsol, and then, with r²SCAN, the best at each charge that the defect held. A relaxation stops, often at its first step in the second functional, once it is predicted to gain under 4 meV more in the first or 8 meV in the second, and that gain is counted. One that runs out of steps may have up to 50 meV left. The size correction (after Kumagai and Oba) uses a static permittivity of 7.2 to 7.4 by axis.", "Only the nearest neighbours are listed, so longer bonds may be left out.", "The remaining notes are on the crystal's structure and ground state.", "The gap in r²SCAN is typically 20 to 30% too narrow, by our tests."], "caution": "Some of these results are doubtful; see the notes after them.", "structure": {"cell": {"a": 8.993, "c": 23.618}, "sites": [["Ca", "6a", 0, 0, -0.0044], ["Zr", "6a", 0, 0, 0.2075], ["S", "18b", 0.0682, 0.3731, 0.2728], ["O", "18b", 0.0283, 0.2073, 0.5582], ["O", "18b", 0.0747, 0.2132, 0.2585], ["O", "18b", 0.0958, 0.4373, 0.6237], ["O", "18b", 0.1906, 0.4527, 0.3218]], "relaxed_in": "r²SCAN", "starting_structure": "a calculated one from the Materials Project"}, "values": {"stable_charges": null, "transition_levels": null, "formation_energy_with_fermi_level_at_valence_band_top_eV": null, "formation_energy_with_fermi_level_in_mid_gap_eV": null}, "ground_state": {"method": "r²SCAN", "program": "our DFT code", "energy_above_hull_meV_per_atom": 2, "magnetic_order": "none"}, "notes_on_the_results": {"notes": ["The band edges are HSE06's, by our DFT code, 5.9 eV apart. Aligned by the mean electrostatic potential, HSE06's valence-band top lies 0.84 eV below r²SCAN's, and its conduction-band bottom 0.36 eV above r²SCAN's, whose gap is 4.70 eV with the supercell's settings. Unless it is said below, a deep level stays put while those edges move, so its depth changes by that edge's shift.", "The defect's levels aren't settled, since at a charge of +1 a run didn't finish or didn't settle.", "The study goes on without counting those runs of the defect, so none of the numbers below is settled. As the Fermi level rises through the gap, the defect's charge goes from 0 to −1. (0/−1) lies 2.09 eV above the valence-band top and 3.81 eV below the conduction-band bottom: its hole traps itself on a pair of O that were 2.41 Å apart. That comes from the closed shell's own orbital, counted from the band edge, which avoids the self-interaction that spreads such a carrier. This level moves with that edge, so HSE06's shift is no part of its depth. A missing state could only deepen the acceptor level.", "At a charge of −1, it has 6 O at 2.07 to 2.29 Å, where Ca had 6 O at 2.29 Å. At a charge of 0 the defect has the trapped hole. It is shared by two O, which close from 2.41 to 2.24 Å and hold 64% and 27% of its orbital.", "Formation energy, not settled: 0.27 eV with the Fermi level in mid-gap (1.13 eV at the valence-band top and −2.68 eV at the conduction-band bottom), under the conditions of growth that favour the defect most, with chemical potentials, counted from the elements at 0 K, of −4.33 eV for Li and −8.40 eV for Ca, in equilibrium with O₂ gas at 1000 K and 1 bar, solid CaSO₄ from the Materials Project and solid Li₂S₂O₇ from the Materials Project. Where the energy is below zero, the defect would form until it had moved the Fermi level. These energies put the crystal 2 meV per atom above its competing phases of other formulas, which is within the functional's error, so it is taken as level with them, which narrows the chemical potentials' range or fixes them.", "At a charge of 0 the defect can capture an electron from the conduction-band bottom, which frees 3.81 eV. Its luminescence isn't settled, since its levels aren't, so these numbers are only for information. The atoms then move, by 3.8 amu^½ Å in mass-weighted distance, and give 1.73 eV to phonons, so the emission peaks at 2.07 eV. Of that relaxation, 0.40 eV is the correction for the cell's size, mostly for the ions' polarisation beyond it. The motion and its forces are only those within the cell. By the forces that set off that motion, the phonons' mean energy is 89 meV, and so the Huang–Rhys factor is 20. That makes the band 0.92 eV wide at half its height in the cold, and 0.95 eV at 300 K. The two states' parabolas cross 0.62 eV up, which is the classical barrier to capture without light. Any error in HSE06's gap passes into these energies.", "At a charge of +1 at least one starting structure didn't settle, or rearranged the whole cell, and is left out.", "These further numbers aren't settled. A state at a charge of +1 isn't counted, since this method can't put a further, loosely held hole on the same footing as the trapped first one. If it is counted, then by r²SCAN's own states, at +1, 0 and −1, without the trapped one, (+1/0) lies 0.81 eV above the valence-band top."]}, "run_times": {"this_property": ["Our DFT code, r²SCAN single point (34 atoms, 16 k-points): 9 s on 4 vCPUs (AMD EPYC).", "Our DFT code, HSE06 single point (34 atoms, 16 k-points): 2.1 min on 16 vCPUs (Intel Xeon).", "Our DFT code, r²SCAN single point with band energies (34 atoms, 50 k-points, bands at 4 k-points): 22 s on 16 vCPUs (Intel Xeon).", "Our DFT code, r²SCAN DFPT Γ-point phonons, permittivity and Born charges with their ground state (34 atoms, 16 k-points, further k-points of its own for the field's response): 83 s on 16 vCPUs (AMD EPYC).", "pydefect, finite-size charge corrections, 16 runs: 2 to 6 s each on 4 vCPUs (AMD EPYC), summing to 50 s.", "Its runs, timed or not, include those on the perfect crystal, and any on an element, but not those behind its hull of competing phases."]}}